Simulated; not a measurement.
{"formula": "HfZr3N4", "space_group": "Pm-3m", "property": "surface energy and work function", "of": {"face": "(1 1 0)", "termination": "half a plane of Zr2N2, with HfZrN2 at 1.62 Å beneath it as cut"}, "method": {"name": "r²SCAN on a slab", "program": "dft", "known_error": "In our r²SCAN tests, work functions were 0.2 eV too low on average and up to 0.7 (37 faces of 16 crystals), and five elements' mean surface energies within 21% of measurement; compounds' are untested."}, "notes": ["The surface stress is rough: in our test on one face of a metal, it went from 0.8 to 1.9 N/m with the mesh and the thickness.", "The cut leaves half of one plane on each side, and a face that ends in a whole plane can have very different values.", "The cut breaks 27.1 Zr–Zr (3.23 Å), 20.3 Hf–Zr (3.23 Å), 20.3 Zr–N (2.29 Å) and 6.8 Hf–N (2.29 Å) bonds per nm², for the two new faces together.", "The slab is bare and stoichiometric. A learned potential (PET-OMat) chose its cut and starting positions, from which r²SCAN relaxed it. A reconstruction may have been missed, and no other thickness was tried.", "The values leave out spin–orbit coupling."], "caution": "The crystal's structure or ground state is in some doubt; see the notes after the results.", "structure": {"cell": {"a": 4.571}, "sites": [["Hf", "1a", 0, 0, 0], ["Zr", "3c", 0, 0.5, 0.5], ["N", "1b", 0.5, 0.5, 0.5], ["N", "3d", 0.5, 0, 0]], "relaxed_in": "r²SCAN", "starting_structure": "a calculated one from the Alexandria database", "slab": {"atoms": 32, "thickness_A": 12.9, "surface_cell": {"a": 4.57, "b": 6.46, "gamma": 90.0}}}, "values": {"surface_energy_J_per_m2": 2.26, "work_function_eV": 2.44, "tensile_surface_stress_averaged_over_directions_N_per_m": 2.6, "outer_atoms_move_out_from_slab_middle_A": {"Zr": -0.22, "N": -0.11}}, "ground_state": {"method": "r²SCAN", "program": "dft", "energy_above_hull_meV_per_atom": 40, "magnetic_order": "none"}, "notes_on_the_results": {"notes": ["The remaining notes are on the crystal's structure and ground state.", "Another structure of this formula, one from Alexandria in space group R-3m, lies 7 meV per atom below the crystal."]}, "run_times": {"this_property": ["The learned potential PET-OMat, first guess at the structure, which DFT may not use (8 atoms): 8 s on 4 vCPUs (Intel Xeon).", "The learned potential PET-OMat, screening and relaxations of candidate slabs, 3 runs (at most 112 atoms): from 41 s (1 face) to 50 s (7 faces) on 16 vCPUs (AMD EPYC), summing to 2.3 min.", "r²SCAN relaxation in a fixed cell, 4 runs (cell with vacuum): from 28 s (24 atoms, 64 k-points, 5 steps) to 92 s (32 atoms, 48 k-points, 6 steps) on 16 vCPUs, summing to 4.0 min.", "r²SCAN single point, 4 runs (cell with vacuum): from 33 s (32 atoms, 108 k-points) to 88 s (40 atoms, 72 k-points) on 16 vCPUs, summing to 3.6 min.", "r²SCAN single point, 3 runs (8 atoms): from 34 s (2,160 k-points) to 95 s (2,268 k-points) on 4 vCPUs (Intel Xeon), summing to 3.1 min.", "Together these used 2.8 vCPU-hours.", "These runs were for 4 cuts of its faces together."]}}